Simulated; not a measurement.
{"formula": "Sm2(SeO3)3", "space_group": "P-1", "property": "Bader charges", "method": {"name": "r²SCAN, with Bader's analysis of the density", "program": "our DFT code", "known_error": "In our tests on ten compounds of lanthanides with 4f in the core, our DFT code's charge on the lanthanide was 0.03 to 0.08 e higher than VASP's, and no other element's differed by more."}, "notes": ["Sites are numbered by element in the order of the structure's list, and are given only where an element's atoms differ by 0.05 e or more.", "A Bader charge is not an oxidation state: in a salt it's usually smaller, and in an alloy it also counts how the atoms share the space.", "Our own script averages the atoms' charges, and gives any maximum of the density on a bond between two like atoms of a non-metal or metalloid to those atoms.", "The remaining notes are on the crystal's structure and ground state.", "Sm is calculated as trivalent, with its 4f electrons held in the core, so their moment and levels are left out. Its PAW file is pslibrary's, regenerated with an added f projector that was set by agreement with VASP.", "Sm's empty 4f level may really lie below the conduction band, and narrow the gap.", "The gap in r²SCAN is usually too narrow, unless a real 4f level lies inside it."], "structure": {"cell": {"a": 6.991, "b": 7.946, "c": 9.102, "alpha": 69.93, "beta": 75.75, "gamma": 63.93}, "sites": [["Sm", "2i", 0.127, 0.3507, 0.3228], ["Sm", "2i", 0.2726, 0.6883, 0.8704], ["Se", "2i", 0.0475, 0.8243, 0.2543], ["Se", "2i", 0.3111, 0.2345, 0.9641], ["Se", "2i", 0.3705, 0.7812, 0.4879], ["O", "2i", 0.0388, 0.3333, 0.5935], ["O", "2i", 0.1087, 0.2182, 0.1074], ["O", "2i", 0.1399, 0.7895, 0.6146], ["O", "2i", 0.1736, 0.0196, 0.8364], ["O", "2i", 0.178, 0.6629, 0.1427], ["O", "2i", 0.1999, 0.4376, 0.8209], ["O", "2i", 0.3322, 0.0135, 0.4145], ["O", "2i", 0.4023, 0.3439, 0.0529], ["O", "2i", 0.469, 0.3148, 0.3609]], "relaxed_in": "r²SCAN", "starting_structure": "a calculated one from the Materials Project"}, "values": {"mean_charges_e": {"Sm": 2.32, "Se": 2.07, "O": -1.2}, "charges_of_unlike_sites_e": {"O1": -1.21, "O2": -1.2, "O3": -1.21, "O4": -1.17, "O5": -1.22, "O6": -1.21, "O7": -1.16, "O8": -1.24, "O9": -1.22}, "mean_basin_volumes_Å3": {"Sm": 14.9, "Se": 16.4, "O": 14.8}}, "ground_state": {"method": "r²SCAN", "program": "our DFT code", "energy_above_hull_meV_per_atom": 0, "magnetic_order_without_4f_moments": "none"}, "run_times": {"this_property": ["Our DFT code, r²SCAN single point with Bader charges (28 atoms, 100 k-points): 25 s on 16 vCPUs (AMD EPYC)."]}}